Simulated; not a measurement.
{"property": "migration barrier, by several methods", "host": "GaN", "host_structure": "wurtzite", "defect": "interstitial F", "charge": -1, "unpaired_electrons": 0, "definition": "The highest point of the lowest path that was found on which the guest can travel without end in at least one direction, counted from the defect's lowest form (a form is a relaxed local minimum), at a fixed charge and spin. As for diffusion in equilibrium, the path needn't pass through that form, though a guest that starts there has to get out of it first. The guest may take a host atom's site while that atom stays beside it (within 3.3 Å for the lowest form, unless the path has a lower one, and about 4.7 Å on the way, or 0.3 Å more in the larger cell). It leaves out the energy to form the defect, and any trapping at others. That path is r²SCAN's, for travel along [0 0 1]. A rough first look in r²SCAN tried the charges +1 and −1. This one was taken as the lowest of those over part of the gap. It needn't be the stable one at a given Fermi level.", "in_every_method": "The structures are r²SCAN's, in fixed supercells on the host's r²SCAN lattice, and the other methods' values are at those. A method shares the doubts of those that it builds on. There is no zero-point, thermal or spin–orbit term, and the two functionals have no added dispersion term. The values are for supercells with no spin polarisation, and a state with opposite moments on two parts of the defect can be lower. A charged cell has a uniform background, and no correction, which would nearly cancel in a barrier.", "check_against_measurements": "Only the two functionals were set against measurements of anything like this defect. The search can miss a lower form or path, which no later method would mend, and a measured barrier can include trapping or be along a harder direction.", "methods": [{"method": "r²SCAN", "program": "dft", "how": "Plane-wave PAW DFT, on the host's r²SCAN lattice, with the supercell fixed and all atoms free. Forms were relaxed from many starts and joined by climbing-image elastic bands, in r²SCAN at 420 eV, in 96 sites with one mean-value k-point. The search then went on from its low forms and hops in 300 sites with one mean-value k-point. In all it took 42 relaxations and 15 bands in r²SCAN. r²SCAN's barrier is from single points on the deciding structures, at 520 eV with 2×2×2 k-points. Those runs were made earlier, and aren't among the times below.", "known_error": "It missed 10 loosely measured barriers of interstitials, most in nitrides, by 0.43 eV on average (at worst 1.15 too low).", "barrier_eV": 2.03}, {"method": "HSE06", "program": "dft", "how": "r²SCAN's value, plus the change from r²SCAN to HSE06 in self-consistent single points, in 96 sites at 520 eV with one mean-value k-point.", "known_error": "With its own structures it did about as well as r²SCAN on those.", "barrier_eV": 2.05}, {"method": "RPA+ on r²SCAN's orbitals", "program": "dft", "how": "r²SCAN's value, plus the change from r²SCAN to exact exchange with random-phase correlation and a local short-range correction, evaluated once on r²SCAN's orbitals. That is for the whole cell of 96 sites at 500 eV, without the cores' correlation, at the one k-point (½, ½, 0).", "known_error": "It wasn't checked on this sort of defect, and was no nearer than r²SCAN to other guests' measured barriers. Another k-point moved its change by up to 0.24 eV in a test with a small gap, and by 0.03 or less in four others.", "barrier_eV": 2.05, "each_run_with_its_scf": ["32.6 minutes on 32 vCPUs, with 29 GiB", "29.0 minutes on 32 vCPUs, with 29 GiB"]}, {"method": "RPA+ on HSE06's orbitals", "program": "dft", "how": "HSE06's value, plus the change from HSE06 to exact exchange with random-phase correlation and a local short-range correction, evaluated once on HSE06's orbitals. That is for the whole cell of 96 sites at 500 eV, without the cores' correlation, at the one k-point (½, ½, 0).", "known_error": "It wasn't checked on this sort of defect, and was no nearer than r²SCAN to other guests' measured barriers. Other k-points moved its change by up to 0.05 eV in five hops in Si and Ge.", "barrier_eV": 2.05, "each_run_with_its_scf": ["36.2 minutes on 32 vCPUs, with 36 GiB", "37.0 minutes on 32 vCPUs, with 36 GiB"]}, {"method": "CCSD(T) embedded in RPA+", "program": "dft", "how": "The value in RPA+ on HSE06's orbitals, plus the change when coupled cluster with singles, doubles and perturbative triples replaces it for 68 electrons on and around 1 F and 6 Ga, in the same cell and at the same k-point. It keeps about 8 to 11 virtual natural orbitals for each occupied one, with an MP2 correction for more. The rest of the crystal stays in RPA+.", "known_error": "It wasn't checked on this sort of defect, and was no nearer than r²SCAN to other guests' measured barriers. A larger region or more virtual orbitals moved it by up to 0.03 eV in five simple closed-shell hops.", "barrier_eV": 2.07, "each_run_with_its_scf_and_rpa": ["99.6 minutes on 32 vCPUs, with 40 GiB", "87.4 minutes on 32 vCPUs, with 40 GiB"]}], "warnings_in_those_runs": {"correlation_precision": "With these settings, the correlated method runs partly below double precision."}, "structures": {"about": "r²SCAN's places in the smaller cell, in Å, of the atoms near the change, at the minimum and then at the saddle, where like atoms are paired by nearness. The saddle needn't lie beside the minimum, so the arrows needn't show a single hop, and an atom's periodic image may be nearer to the guest than the place that is shown. A star marks CCSD(T)'s region.", "unit_cell_ang": [[3.183, 0.0, 0.0], [-1.591, 2.757, 0.0], [0.0, 0.0, 5.183]], "supercell_ang": [[0.0, 0.0, -10.367], [9.549, -5.513, 0.0], [-9.549, -5.513, 0.0]], "atoms": ["F* 0.00 0.00 0.00 → 0.00 0.00 1.30", "Ga* -1.58 0.91 1.80 → -1.60 0.93 1.78", "Ga* 0.00 -1.82 1.80 → 0.00 -1.85 1.78", "Ga* 1.58 0.91 1.80 → 1.60 0.93 1.78", "Ga* -1.57 -0.91 -0.77 → -1.64 -0.94 -0.73", "Ga* 1.57 -0.91 -0.77 → 1.64 -0.94 -0.73", "Ga* 0.00 1.82 -0.77 → 0.00 1.90 -0.73", "N 1.69 -0.97 1.24 → 1.85 -1.07 1.17", "N -1.69 -0.97 1.24 → -1.85 -1.07 1.17", "N 0.00 1.95 1.24 → 0.00 2.14 1.17", "N -1.66 0.96 -1.48 → -1.57 0.91 -1.40", "N 0.00 -1.92 -1.49 → 0.00 -1.82 -1.40", "N 1.66 0.96 -1.48 → 1.58 0.91 -1.40", "N -1.59 0.92 3.77 → -1.59 0.92 3.74", "N 0.00 -1.84 3.77 → 0.00 -1.83 3.74", "N 1.60 0.92 3.77 → 1.59 0.92 3.74"]}, "run_times": ["r²SCAN single point, in the DFT code, 2 runs (97 atoms): 10 to 12 s each on 16 vCPUs (AMD EPYC).", "HSE06 single point, in the DFT code, 2 runs (97 atoms): 47 to 70 s each on 16 vCPUs (AMD EPYC).", "RPA+ single point on r²SCAN's orbitals, in the DFT code, 2 runs (97 atoms): 1,740 to 1,958 s each on 32 vCPUs (AMD EPYC).", "RPA+ single point on HSE06's orbitals, in the DFT code, 2 runs (97 atoms): 2,173 to 2,224 s each on 32 vCPUs (AMD EPYC).", "CCSD(T) within RPA+ single point on HSE06's orbitals, in the DFT code, 2 runs (97 atoms): 5,245 to 5,978 s each on 32 vCPUs (AMD EPYC)."]}